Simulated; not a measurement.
{"formula": "EuVF6", "space_group": "R-3", "property": "electric field gradients and quadrupole couplings", "method": {"name": "r²SCAN+U (U = 1 eV on V)", "program": "dft", "known_error": "In our tests on 74 crystals, none a known magnet or with a U, 83 quadrupole couplings lay typically 10% from the measured ones, but small ones can be far off, and in four salts with nearly degenerate d orbitals Fe's Mössbauer splittings were mostly 1.6 to 3 times too large."}, "notes": ["The gradients are for atoms at rest. Vzz is the tensor's principal value of largest size. A coupling is the size of eQVzz/h, for the isotope's tabulated quadrupole moment Q (Stone, IAEA, INDC(NDS)-0833, 2021).", "Spin–orbit coupling is left out, which can move the gradients at and beside Eu. In our tests it moved some heavy elements' by next to nothing, and Bi's in Bi₂Se₃ by over half.", "The gradients are those of the magnetic state, whose order, uneven filling of the orbitals or slight distortion can give a site a gradient or an asymmetry that the structure's symmetry forbids. Where it makes a site's atoms differ, the largest is given. An NQR line leaves out the hyperfine field of that order, which would split it.", "The remaining notes are on the crystal's structure and ground state.", "r²SCAN can make the volume of a compound of divalent Eu 5% too small. It also binds trivalent Eu too weakly, by about 0.6 eV for each Eu atom beyond its usual error, in our test against measurement.", "r²SCAN+U can choose the wrong magnetic order, or give one to a crystal that really has none."], "caution": "Some of these results are doubtful; see the notes after them.", "structure": {"cell": {"a": 5.39, "c": 14.739}, "sites": [["Eu", "3a", 0, 0, 0], ["V", "3b", 0, 0, 0.5], ["F", "18f", 0.0362, 0.3909, 0.2425]], "relaxed_in": "r²SCAN+U (U = 1 eV on V)", "starting_structure": "a calculated one, made by putting other elements into a structure from the Materials Project or the Crystallography Open Database and relaxing it with the learned potential PET-OMat"}, "values": {"sites": {"Eu": {"Vzz_1e21_V_per_m2": null}, "V": {"Vzz_1e21_V_per_m2": 7.72, "asymmetry": 0.35, "Vzz_axis": "at 48° to its shortest bond (to F)", "isotope": "51V", "quadrupole_coupling_size_MHz": 9.7, "highest_NQR_line_MHz": 2.05}, "F": {"Vzz_1e21_V_per_m2": 7.03, "asymmetry": 0.17}}}, "ground_state": {"method": "r²SCAN+U", "program": "dft", "energy_above_hull_meV_per_atom": 35, "magnetic_order": "ferromagnetic", "kind_of_order_is_decided_in_this_method": false}, "notes_on_the_results": {"notes": ["In 10²¹ V/m², Vzz comes out as +4.65 (asymmetry 0.07) at Eu. That isn't given as a value, since the f shell isn't half full, and this calculation can't be relied on for which of its orbitals are filled.", "By Löwdin's projections, V's d orbitals hold 3.00 electrons, and dxy + dx²−y² − (dxz + dyz)/2 − dz² is +0.51, with z along the axis of Vzz. These counts move charge from anions to cations, so they compare only between sites with like neighbours, and to about 0.03 electron. A positive imbalance makes Vzz more positive, but uneven p orbitals, which aren't counted, often outweigh it.", "At F, a coarser mesh of k-points may change the gradient by up to a quarter, or by 0.04 × 10²¹ V/m² where it is small.", "The remaining notes are on the crystal's structure and ground state.", "The crystal's relaxation moved far from the starting structure.", "Its Eu has a moment of about 6 μB, which marks it as trivalent, or nearly so. The real trivalent ion has no moment in its ground state, since its orbital moment, which is left out here, cancels its spin. r²SCAN+U also puts its one empty majority-spin 4f level at or just above the Fermi level, which closes any real gap or makes it far too narrow.", "The magnetic order is undecided, since the lowest states are too close to rank with confidence.", "In its magnetic order, a distortion strains the crystal by up to 2.5% and shifts atoms by up to 0.06 Å, which is averaged out in the structure that is given.", "The electrons with a U may settle in several states, and this is the lowest that a search found in this cell.", "r²SCAN puts europium's filled 4f states too high, which often closes a gap, and then makes its magnetic order unreliable. In that functional the crystal's electrons nearly fill whole bands, so the real one may well be a semiconductor."]}, "run_times": {"this_property": ["r²SCAN+U single point with electric field gradients, 2 runs (8 atoms, spin-polarised): 4.6 min (1,584 k-points) and 27 min (3,360 k-points) on 16 vCPUs (Intel Xeon).", "r²SCAN+U single point (8 atoms, 810 k-points, spin-polarised): 3.7 min on 16 vCPUs (Intel Xeon).", "Together these used 9.4 vCPU-hours."]}}